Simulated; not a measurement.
{"formula": "Na2PtTe2", "space_group": "Cmc2_1", "property": "relaxed structure and formation energy", "method": {"name": "r²SCAN+rVV10", "program": "our DFT code", "known_error": "On compounds with a large volume per atom in our tests, it missed measured formation enthalpies by 0.06 eV per atom and volumes by 1.7% on average. Its competing phases and elements may have used any of our builds. Put on one zero, their energies agreed within 0.13 meV per atom in nine of ten, but about one magnetic run in fifty ended in another state."}, "notes": ["A learned potential took the relaxation's first steps, and DFT finished it. No distortion of lower symmetry was looked for, except any that an order of spins or orbitals brings, so the crystal may be unstable against one.", "The values with spin–orbit coupling rest on a further run, with no atom moved. All the others leave it out. In our tests on six compounds, our DFT code and VASP differed by 0.01 eV per atom on average in the coupling's effect on the formation energy.", "The hull is built from a list of measured and predicted phases of these elements, in the same method. Most of those were relaxed by a learned potential and then loosely by DFT, which in a few left the potential's cell as it was.", "In our tests the cohesive energies of 22 transition metals missed by 0.4 eV per atom on average, and a compound carries its elements' errors in proportion.", "A label such as Na1 counts that element's sites, in the structure's order.", "The formation energy is relative to bcc Na, fcc Pt and trigonal Te.", "Without spin–orbit coupling, a narrow gap in r²SCAN+rVV10 of a compound of Sb, Te, Hg or Tl can be too wide as well as too narrow."], "caution": "Some of these results are doubtful; see the notes after them.", "structure": {"cell": {"a": 3.925, "b": 11.374, "c": 11.986}, "sites": [["Na", "4a", 0, 0.0542, 0], ["Na", "4a", 0, 0.3266, 0.2437], ["Pt", "4a", 0, 0.3596, 0.8869], ["Te", "4a", 0, 0.055, 0.2631], ["Te", "4a", 0, 0.226, 0.5104]], "relaxed_in": "r²SCAN+rVV10", "before_relaxation": {"source": "a calculated one, made by putting other elements into a structure from the Materials Project or the Crystallography Open Database and relaxing it with the learned potential PET-OMat", "space_group": "Cmc2_1", "cell": {"a": 3.974, "b": 11.605, "c": 12.267}, "sites": [["Na", "4a", 0, 0.0558, 0], ["Na", "4a", 0, 0.3256, 0.2489], ["Pt", "4a", 0, 0.362, 0.8856], ["Te", "4a", 0, 0.0559, 0.2637], ["Te", "4a", 0, 0.2214, 0.5071]]}}, "values": {"formation_energy_eV_per_atom": -0.785, "energy_above_hull_meV_per_atom": 24, "cohesive_energy_eV_per_atom": 3.46, "band_gap_eV": 0.93, "gap_is_direct": false, "least_direct_gap_eV": 1.51, "density_g_per_cm3": 6.16, "volume_Å3_per_atom": 26.75, "magnetic_order": "none", "formation_energy_with_spin_orbit_eV_per_atom": -0.76, "band_gap_with_spin_orbit_eV": 0.88, "least_direct_gap_with_spin_orbit_eV": 1.33, "dimensions_of_bonding": 3, "is_polar": true, "nearest_neighbours_Å": {"Pt–Te": 2.64, "Na–Te": 3.1}, "neighbours": {"Na1": "5 Te at 3.10 to 3.19 Å and 2 Pt at 3.25 Å", "Na2": "6 Te at 3.10 to 3.47 Å and 2 Pt at 3.36 Å [distorted NaTe₆ trigonal prism]", "Pt": "4 Te (2 at 2.64 and 2 at 2.65 Å) and 4 Na (2 at 3.25 and 2 at 3.36 Å) [PtTe₄ square, angles 84 to 96°]", "Te1": "2 Pt at 2.65 Å (96° apart) and 5 Na (2 at 3.10, 1 at 3.15 and 2 at 3.26 Å)", "Te2": "2 Pt at 2.64 Å (96° apart) and 6 Na at 3.18 to 3.47 Å"}, "shortest_distances_of_other_pairs_Å": {"Na–Na": 3.89, "Pt–Pt": 3.92}, "lowest_mixture_of_other_formulas": [{"formula": "Na2Te", "space_group": "Fm-3m", "share_of_atoms": 0.6, "formation_energy_eV_per_atom": -1.104, "structure_is_from": "the Materials Project"}, {"formula": "PtTe", "space_group": "R-3m", "share_of_atoms": 0.4, "formation_energy_eV_per_atom": -0.367, "structure_is_from": "the Materials Project"}], "energy_above_that_mixture_meV_per_atom": 24}, "notes_on_the_results": {"notes": ["Through its 5 Te, Na1 shares a face with 1 Na, edges with 5 Na and 3 Pt, and corners with 10 Na (Na–Te–Na 76 to 156°) and 4 Pt. Through its 6 Te, Na2 shares a face with 1 Na, edges with 7 Na and 4 Pt, and corners with 10 Na (Na–Te–Na 121 to 145°) and 4 Pt. Through its 4 Te, Pt shares edges with 7 Na and 2 Pt, and corners with 8 Na.", "Learned potentials relaxed some other structures of this formula and put them higher, and DFT didn't calculate them, so one may still be lower. The nearest is in space group Immm, and is estimated to lie about 10 meV per atom higher.", "The relaxed crystal is itself among the listed phases, one built by analogy with a form of Na₂PtSe₂.", "No moments survive from a start with parallel spins.", "The band gap is indirect, from the zone-boundary point k = (0, 1, 0) to a point near k = (0.24, 0.27, 0). The least direct gap lies at a point near k = (0.22, 0.38, 0). Here k is in the reciprocal axes of the conventional cell."]}, "run_times": {"relaxation_and_ground_state": ["The learned potential PET-MAD, first guess at the structure, which DFT may not use (10 atoms): 15 s on 4 vCPUs (Intel Xeon).", "Our DFT code, r²SCAN+rVV10 single point, 3 runs (10 atoms): from 30 s (180 k-points) to 39 s (40 k-points, spin-polarised) on 4 vCPUs, summing to 1.7 min.", "Our DFT code, r²SCAN+rVV10 relaxation (10 atoms, 40 k-points, 5 steps): 13 s on 16 vCPUs (Intel Xeon).", "Our DFT code, r²SCAN+rVV10 single point with band energies (10 atoms, 40 k-points, bands at 51 k-points): 18 s on 4 vCPUs (AMD EPYC 9R45).", "Our DFT code, r²SCAN+rVV10 single point with band energies, 2 runs (10 atoms, 40 k-points): 6 s (bands at 22 k-points) and 7 s (bands at 10 k-points) on 16 vCPUs.", "Our DFT code, r²SCAN+rVV10+SOC single point with band energies (10 atoms, 24 k-points, bands at 13 k-points): 39 s on 4 vCPUs (Intel Xeon Platinum 8488C).", "Together these used 19 vCPU-minutes."]}}